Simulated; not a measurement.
{"formula": "KLiPuCl5", "space_group": "C2/c", "property": "relaxed structure and formation energy", "method": {"name": "r²SCAN+rVV10", "program": "dft", "known_error": "On compounds of Pa to Cm in our tests, with or without rVV10, it missed over 50 measured formation enthalpies by 0.07 to 0.08 eV per atom and 147 volumes by 2.2% on average."}, "notes": ["A learned potential took the relaxation's first steps, and DFT finished it. No distortion of lower symmetry was looked for, except any that an order of spins or orbitals brings, so the crystal may be unstable against one.", "The values with spin–orbit coupling rest on a further run, with no atom moved and the spins started along c. All the others leave it out. With Pa to Cm we haven't tested the coupling's effect on the formation energy against measurement, and it can differ much between functionals and between programs.", "The hull is built from a list of measured and predicted phases of these elements, in the same method. Most of those were relaxed by a learned potential and then loosely by DFT, which in a few left the potential's cell as it was.", "In our tests the cohesive energies of Th to Cm missed by up to 1 eV per atom.", "The density takes Pu's mass number as 244.", "A label such as Cl1 counts that element's sites, in the structure's order.", "The formation energy is relative to bcc K, bcc Li, distorted δ-Pu (not its usual form, antiferromagnetic in r²SCAN+rVV10, unlike the real metal) and Cl₂ molecules.", "Our list of phases has no other structure of this formula, so none was compared.", "A partly filled 5f shell has several states in r²SCAN, and a calculation can end in one that is up to 0.1 eV per atom above the lowest, with another gap and another ranking of the magnetic orders.", "The moments on plutonium are the spins alone, without the orbital moment, which opposes the spin and is usually as large or larger. The real moments on plutonium, and their order, may be quite different, or they may vanish. With five 5f electrons plutonium's real moment is about 1 μB at most, and with six it is zero, so a larger spin here doesn't mean a larger real moment.", "Plutonium has no stable isotope, so this crystal is radioactive.", "With spin–orbit coupling a gap in r²SCAN+rVV10 is usually too narrow, so it needn't be nearer the real one than the gap without.", "r²SCAN+rVV10 can choose the wrong magnetic order, or give one to a crystal that really has none."], "caution": "Some of these results are doubtful; see the notes after them.", "structure": {"cell": {"a": 8.572, "b": 11.935, "c": 9.749, "beta": 111.4}, "sites": [["K", "4e", 0, 0.3624, 0.25], ["Li", "4e", 0, 0.6876, 0.25], ["Pu", "4a", 0, 0, 0], ["Cl", "4e", 0, 0.1034, 0.25], ["Cl", "8f", 0.1262, 0.199, 0.6244], ["Cl", "8f", 0.1807, 0.4302, 0.9416]], "relaxed_in": "r²SCAN+rVV10", "before_relaxation": {"source": "a calculated one from the Alexandria database", "space_group": "C2/c", "cell": {"a": 8.903, "b": 12.13, "c": 10.124, "beta": 113.37}, "sites": [["K", "4e", 0, 0.3511, 0.25], ["Li", "4e", 0, 0.6897, 0.25], ["Pu", "4a", 0, 0, 0], ["Cl", "4e", 0, 0.0872, 0.25], ["Cl", "8f", 0.1165, 0.1996, 0.6187], ["Cl", "8f", 0.1854, 0.4354, 0.9258]]}}, "values": {"formation_energy_eV_per_atom": -2.32, "energy_above_hull_meV_per_atom": 69, "cohesive_energy_eV_per_atom": 3.92, "band_gap_eV": 1.07, "gap_is_direct": true, "least_direct_gap_eV": 1.07, "density_g_per_cm3": 3.34, "volume_Å3_per_atom": 29.02, "magnetic_order": "ferromagnetic", "kind_of_order_is_decided_in_this_method": false, "net_moment_μB_per_formula_unit": 5.0, "formation_energy_with_spin_orbit_eV_per_atom": -2.307, "band_gap_with_spin_orbit_eV": 0.94, "dimensions_of_bonding": 3, "is_polar": false, "nearest_neighbours_Å": {"Li–Cl": 2.34, "Pu–Cl": 2.71, "K–Cl": 3.07}, "neighbours": {"K": "9 Cl (5 at 3.07 to 3.15 and 4 at 3.93 to 3.94 Å) and 1 Li at 3.88 Å", "Li": "4 Cl (2 at 2.34 and 2 at 2.40 Å) [LiCl₄ tetrahedron, angles 103 to 117°]", "Pu": "6 Cl (2 at 2.71, 2 at 2.72 and 2 at 2.73 Å) [PuCl₆ octahedron, angles 83 to 97°]", "Cl1": "2 Pu at 2.73 Å (126° apart) and 1 K at 3.09 Å", "Cl2": "1 Li at 2.34 Å, 1 Pu at 2.71 Å and 2 K at 3.07 and 3.93 Å", "Cl3": "1 Li at 2.40 Å, 1 Pu at 2.72 Å and 2 K at 3.15 and 3.94 Å"}, "lowest_mixture_of_other_formulas": [{"formula": "K2PuCl5", "space_group": "Pnma", "share_of_atoms": 0.5, "formation_energy_eV_per_atom": -2.459, "structure_is_from": "the Materials Project"}, {"formula": "LiCl", "space_group": "Fm-3m", "share_of_atoms": 0.25, "formation_energy_eV_per_atom": -2.126, "structure_is_from": "the Materials Project"}, {"formula": "PuCl3", "space_group": "P6_3/m", "share_of_atoms": 0.25, "formation_energy_eV_per_atom": -2.514, "structure_is_from": "the Materials Project"}], "energy_above_that_mixture_meV_per_atom": 69}, "notes_on_the_results": {"notes": ["Through its 4 Cl, Li shares corners with 4 Pu. Through its 6 Cl, Pu shares corners with 4 Li and 2 Pu (Pu–Cl–Pu 126°). That count leaves out K.", "The magnetic order is undecided, since the lowest states are too close to rank with confidence.", "The band gap is direct, at the zone-boundary point k = (0, 1, 0). Both edges of the gap belong to the majority spin. The valence bands are as high at the zone-boundary point k = (0.5, 0.5, 0), to within 0.01 eV. r²SCAN puts the filled 5f levels of plutonium too high and the empty ones too low, so the real gap may be much wider than r²SCAN's, as it was by 1.5 to 2 eV in our tests of three dioxides. Here k is in the reciprocal axes of the conventional cell."]}, "run_times": {"relaxation_and_ground_state": ["The learned potential PET-OMat, first guess at the structure, which DFT may not use (16 atoms): 10 s on 4 vCPUs (Intel Xeon).", "r²SCAN+rVV10 single point, 11 runs (spin-polarised): from 53 s (32 atoms, 8 k-points, light settings) to 5.1 min (32 atoms, 48 k-points) on 16 vCPUs, summing to 19 min.", "r²SCAN+rVV10 single point, 4 runs (16 atoms, spin-polarised, light settings): from 33 s to 1.8 min (both of those: 18 k-points) on 4 vCPUs, summing to 5.2 min.", "r²SCAN+rVV10 relaxation (16 atoms, 3×3×3 k-mesh, spin-polarised, 8 steps): 4.5 min on 16 vCPUs (Intel Xeon).", "r²SCAN+rVV10 single point with band energies, 3 runs (16 atoms, spin-polarised): from 46 s (16 k-points, bands at 12 k-points) to 2.9 min (96 k-points, bands at 19 k-points) on 16 vCPUs (Intel Xeon), summing to 5.7 min.", "r²SCAN+rVV10+SOC single point with band energies, 2 runs (16 atoms, 16 k-points): 4.3 min (bands at 12 k-points) and 19 min (with a search for the band edges over many further k-points) on 16 vCPUs (Intel Xeon).", "Together these used 14 vCPU-hours."]}}